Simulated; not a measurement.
{"formula": "Sc5MnRh6", "space_group": "Immm", "property": "plasma frequency and Fermi velocity", "method": {"name": "r²SCAN", "program": "The DFT code and BoltzTraP2 26.3.1", "known_error": "In our tests on 28 metals, its plasma frequencies missed the measured ones by 13% in the median and were mostly too high, most of all in the magnets Fe and FeSn, at 1.7 and 2.6 times the measured."}, "notes": ["BoltzTraP2 interpolated the bands from 454 irreducible k-points. The sums over the Fermi surface are at 300 K, without spin–orbit coupling. The plasma frequency is Drude's, unscreened. All electrons are taken to have one mean free path λ, which isn't calculated. Correlations that make electrons heavier are left out.", "These are the figures of the magnetic order that is given, and can change much with that order.", "The remaining notes are on the crystal's structure and ground state.", "r²SCAN can give a metal moments that are too large, or that the real one lacks, and can choose the wrong order."], "structure": {"cell": {"a": 4.491, "b": 6.387, "c": 13.469}, "sites": [["Sc", "2a", 0, 0, 0], ["Sc", "4i", 0, 0, 0.3405], ["Sc", "4j", 0.5, 0, 0.1689], ["Mn", "2d", 0.5, 0, 0.5], ["Rh", "4h", 0, 0.2526, 0.5], ["Rh", "8l", 0, 0.25, 0.1663]], "relaxed_in": "r²SCAN", "starting_structure": "a calculated one from the Alexandria database"}, "values": {"plasma_frequency_eV": 3.96, "rms_fermi_velocity_1e5_m_per_s": 6.42, "resistivity_times_mean_free_path_1e-16_ohm_m2": 21.9, "lowest_plasma_frequency_eV": 3.82, "highest_plasma_frequency_eV": 4.05, "resistivity_times_mean_free_path_along_best_axis_1e-16_ohm_m2": 21.2, "resistivity_times_mean_free_path_along_worst_axis_1e-16_ohm_m2": 23.4, "spin_polarisation_of_current_percent": 3}, "ground_state": {"method": "r²SCAN", "program": "dft", "energy_above_hull_meV_per_atom": 3, "magnetic_order": "ferromagnetic"}, "notes_on_the_results": {"notes": ["The plasma frequency is 4.05 eV along b, 4.00 along a and 3.82 along c, with a root mean square of 3.96.", "The resistivity times λ is 21.2 × 10⁻¹⁶ Ω m² along b, 21.2 along a and 23.4 along c, with a harmonic mean of 21.9.", "The mean plasma frequency is 2.84 eV for the majority spin and 2.76 eV for the minority spin, which add in squares. In these sums the two spins have 0.14 and 0.09 states per eV and atom, with root-mean-square velocities of 5.97 and 7.03 × 10⁵ m/s. With one relaxation time, the current's spin polarisation is 3%, in favour of the majority spin."]}, "run_times": {"this_property": ["r²SCAN single point with band energies, 5 runs (12 atoms, 480 k-points, spin-polarised): from 21 s (bands at 77 k-points) to 56 s (bands at 320 k-points) on 16 vCPUs (AMD EPYC), summing to 3.5 min.", "BoltzTraP2, band interpolation and Boltzmann transport, 3 runs (12 atoms, 12 bands): from 7 s (77 irreducible k-points) to 9 s (454 irreducible k-points) on 4 vCPUs (AMD EPYC), summing to 24 s.", "Together these used 58 vCPU-minutes."]}}